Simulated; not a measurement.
{"formula": "CsPrCdSe3", "space_group": "Cmcm", "property": "band gap under pressure", "method": {"name": "r²SCAN+rVV10, from cells of slightly less and more volume with the shape and atoms relaxed, at 0 K", "program": "our DFT code", "known_error": "In our tests of r²SCAN on nine mostly stiff crystals without moments, the gap's dE/d ln V was on average 1.0 eV from the measured one and its dE/dP 7 meV per GPa, though a soft crystal's error per GPa can be many times that; none of those tests used our PAW files with 4f in the core."}, "notes": ["With 4f held in the core, the band edges are those of the other electrons, and the real crystal may have a 4f level between them.", "The remaining notes are on the crystal's structure and ground state.", "Pr is calculated as trivalent, with its 4f electrons held in the core, so their moment and levels are left out. Its PAW file is pslibrary's, regenerated with an added f projector that was set by agreement with VASP.", "The gap in r²SCAN+rVV10 is usually too narrow, but the 4f levels that are left out, above all Pr's and Tb's, can really lie inside a wide gap, and make the real one narrower still."], "caution": "Some of these results are doubtful; see the notes after them.", "structure": {"cell": {"a": 4.375, "b": 15.753, "c": 11.423}, "sites": [["Cs", "4c", 0, 0.2575, 0.25], ["Pr", "4a", 0, 0, 0], ["Cd", "4c", 0, 0.5412, 0.25], ["Se", "4c", 0, 0.9394, 0.25], ["Se", "8f", 0, 0.3751, 0.553]], "relaxed_in": "r²SCAN+rVV10", "starting_structure": "a measured one from the Crystallography Open Database"}, "values": {"gap_slope_with_pressure_meV_per_GPa": 25.9, "gap_slope_with_log_volume_eV": -0.61, "least_direct_gap_slope_with_log_volume_eV": -0.61, "hydrostatic_bulk_modulus_GPa": 23.4}, "ground_state": {"method": "r²SCAN+rVV10", "program": "our DFT code", "energy_above_hull_meV_per_atom": 0, "band_gap_eV": 2.47, "magnetic_order_without_4f_moments": "none"}, "notes_on_the_results": {"notes": ["With 2% less and more volume (steps of 0.02 in ln V), and the shape and atoms relaxed, the pressure changes by +0.49 and −0.44 GPa, which is a bulk modulus of 23.4 GPa. Each 1% of volume changes a by 0.20%, b by 0.60% and c by 0.21%.", "The r²SCAN+rVV10 gap changes by +11 meV when squeezed and by −13 meV when stretched, so dE/d ln V is −0.61 eV and dE/dP is 25.9 meV per GPa.", "The gap stays direct, so the least direct gap has nearly the same slope.", "A slope of under 1 eV in the volume is within the method's error, so even its sign is unsure."]}, "run_times": {"this_property": ["Our DFT code, r²SCAN+rVV10 relaxation in a fixed cell, 6 runs (12 atoms, 120 k-points): from 13 s (1 step) to 31 s (5 steps) on 16 vCPUs (AMD EPYC), summing to 1.9 min.", "Our DFT code, r²SCAN+rVV10 single point with band energies, 3 runs (12 atoms, 24 k-points, bands at 54 k-points): 11 to 14 s each on 16 vCPUs (AMD EPYC), summing to 36 s.", "Together these used 40 vCPU-minutes."]}}